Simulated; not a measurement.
{"formula": "TiVMo4", "space_group": "P4/mmm", "property": "relaxed structure and formation energy", "method": {"name": "r²SCAN", "program": "dft", "known_error": "On alloys and other crystals with few anions or none in our tests, it missed measured formation enthalpies by 0.05 eV per atom and volumes by 1.5% on average. Its competing phases and elements may have used any of our builds. Put on one zero, their energies agreed within 0.13 meV per atom in nine of ten, but about one magnetic run in fifty ended in another state."}, "notes": ["A learned potential took the relaxation's first steps, and DFT finished it. No distortion of lower symmetry was looked for, except any that an order of spins or orbitals brings, so the crystal may be unstable against one.", "The hull is built from a list of measured and predicted phases of these elements, in the same method. Most of those were relaxed by a learned potential and then loosely by DFT, which in a few left the potential's cell as it was.", "In our tests the cohesive energies of 22 transition metals missed by 0.4 eV per atom on average, and a compound carries its elements' errors in proportion.", "The states at the Fermi level are averaged over about 0.1 eV.", "A label such as Mo1 counts that element's sites, in the structure's order.", "The formation energy is relative to ω-Ti (lower in r²SCAN than its usual form), bcc V and bcc Mo."], "structure": {"cell": {"a": 3.11, "c": 9.427}, "sites": [["Ti", "1a", 0, 0, 0], ["V", "1d", 0.5, 0.5, 0.5], ["Mo", "2g", 0, 0, 0.3362], ["Mo", "2h", 0.5, 0.5, 0.1749]], "relaxed_in": "r²SCAN", "before_relaxation": {"source": "a calculated one from the Alexandria database", "space_group": "P4/mmm", "cell": {"a": 3.127, "c": 9.463}, "sites": [["Ti", "1a", 0, 0, 0], ["V", "1d", 0.5, 0.5, 0.5], ["Mo", "2g", 0, 0, 0.3363], ["Mo", "2h", 0.5, 0.5, 0.1737]]}}, "values": {"formation_energy_eV_per_atom": -0.13, "energy_above_hull_meV_per_atom": 11, "cohesive_energy_eV_per_atom": 5.44, "band_gap_eV": 0.0, "states_at_fermi_level_per_eV_per_atom": 0.63, "unenhanced_sommerfeld_coefficient_mJ_per_K2_per_mol_of_atoms": 1.48, "density_g_per_cm3": 8.79, "volume_Å3_per_atom": 15.2, "magnetic_order": "none", "dimensions_of_bonding": 3, "is_polar": false, "nearest_neighbours_Å": {"Mo–Mo": 2.67, "V–Mo": 2.69, "Ti–Mo": 2.75}, "neighbours": {"Ti": "10 Mo (8 at 2.75 and 2 at 3.17 Å) and 4 Ti at 3.11 Å", "V": "10 Mo (8 at 2.69 and 2 at 3.06 Å) and 4 V at 3.11 Å", "Mo1": "9 Mo (4 at 2.67, 1 at 3.09 and 4 at 3.11 Å), 4 V at 2.69 Å and 1 Ti at 3.17 Å", "Mo2": "9 Mo (4 at 2.67, 4 at 3.11 and 1 at 3.30 Å), 4 Ti at 2.75 Å and 1 V at 3.06 Å"}, "lowest_mixture_of_other_formulas": [{"formula": "V2Mo3", "space_group": "R-3m", "share_of_atoms": 0.417, "formation_energy_eV_per_atom": -0.137, "structure_is_from": "Alexandria"}, {"formula": "TiMo2", "space_group": "I4/mmm", "share_of_atoms": 0.375, "formation_energy_eV_per_atom": -0.147, "structure_is_from": "OQMD"}, {"formula": "TiMo4", "space_group": "R-3m", "share_of_atoms": 0.208, "formation_energy_eV_per_atom": -0.137, "structure_is_from": "OQMD"}], "energy_above_that_mixture_meV_per_atom": 11}, "notes_on_the_results": {"notes": ["Another structure of this formula, one from Alexandria in space group C2/m, lies 2 meV per atom above the crystal, which counts as a tie, and has nearly the same volume.", "No lower state came from starting with parallel or opposed spins."]}, "run_times": {"relaxation_and_ground_state": ["The learned potential PET-OMat, first guess at the structure, which DFT may not use (6 atoms): 8 s on 4 vCPUs (AMD EPYC).", "r²SCAN single point, 12 runs: from 6 s (6 atoms, 400 k-points, light settings) to 34 s (12 atoms, 196 k-points, spin-polarised, light settings) on 4 vCPUs (Intel Xeon), summing to 3.3 min.", "r²SCAN relaxation (6 atoms, 392 k-points, 5 steps): 12 s on 4 vCPUs (Intel Xeon).", "r²SCAN relaxation (6 atoms, 968 k-points, 5 steps): 16 s on 16 vCPUs (Intel Xeon).", "r²SCAN single point with band energies (6 atoms, 486 k-points, bands at 234 k-points): 21 s on 4 vCPUs (Intel Xeon).", "Together these used 20 vCPU-minutes."]}}